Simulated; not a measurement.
{"formula": "CuF3", "space_group": "R-3c", "property": "lattice thermal conductivity", "of": {"temperature_K": 300}, "method": {"name": "the phonons' Boltzmann equation with three-phonon, four-phonon and isotope scattering but none by spins, and wave-like tunnelling between branches, on forces from r²SCAN", "program": "The DFT code, phono3py 4.13 and FourPhonon 1.3, with our own scripts for the force constants", "known_error": "In our test of r²SCAN near 300 K on 44 crystals that are bonded in three dimensions, it lay typically 13% above single crystals' measured values and 50% above polycrystals', and one in ten was off by a factor of 2. None of those was a metal or a magnet, or held hydrogen."}, "notes": ["The conductivity is a mean over directions, for the perfect lattice as it is at 0 K, whether or not that survives to this temperature.", "The force constants were fitted to the forces in 108 randomly displaced supercells, with Born charges found by perturbation theory with PBEsol+U, on the crystal as relaxed in that, with a U of 7 eV on Cu.", "The forces are those of the antiferromagnetic state that was calculated, at 0 K. Heat that the spins carry is left out, and so is their scattering of phonons. That scattering would lower the lattice's part, above all where the spins are disordered. In our test at 300 K, MnF₂, MnO and MnTe, and NiO and Fe₂O₃ with a U, came out at 0.7 to 1.4 times their measured conductivities, but Cr₂O₃ at 3.4 times.", "The strongest bonds set the cubic forces' share, which says little of a loosely held atom.", "The carriers' medians are weighted by the heat that each mode carries, and that of the free path needn't be the product of the other two. These medians follow whichever modes still carry the heat, so more scattering can raise them.", "Branches are counted from the lowest at each wavevector.", "The phonons' mesh has 1,089 wavevectors, and a listed mode's share of the heat is that of all its equivalent wavevectors together. The modes nearest Γ also stand for the longer waves that the mesh misses, so their shares, and those of the lowest frequencies, depend on the mesh.", "Tunnelling between branches is in the conductivity, and is left out of the shares of the heat and of the medians.", "The heat capacity and the diffusivity too are the vibrations' alone.", "Wavevectors q are in the reciprocal axes of the conventional cell.", "The remaining notes are on the crystal's structure and ground state.", "r²SCAN can choose the wrong magnetic order, or give one to a crystal that really has none."], "caution": "The crystal's structure or ground state is in some doubt; see the notes after the results.", "values": {"conductivity_W_per_m_K": 15, "conductivity_by_axis_W_per_m_K": {"a": 12, "b": 12, "c": 21}, "isotopically_pure_conductivity_W_per_m_K": 15, "conductivity_in_100_nm_grains_W_per_m_K": 11, "conductivity_by_axis_within_one_100_nm_grain_W_per_m_K": {"a": 9.1, "b": 9.1, "c": 14}, "frequency_below_which_heat_is_carried_in_100_nm_grains_cm-1": {"50%": 106, "90%": 293}, "percent_of_heat_by_the_lowest_three_branches_in_100_nm_grains": 72, "lattice_thermal_diffusivity_mm2_per_s": 5.0, "isochoric_heat_capacity_MJ_per_m3_K": 3.06, "heat_carriers": {"median_free_path_nm": 29, "median_speed_km_per_s": 3.2, "median_lifetime_ps": 7.9, "percent_of_heat_capacity_that_carries_half_the_heat": 3.0}, "frequency_below_which_heat_is_carried_cm-1": {"50%": 90, "90%": 236}, "percent_of_heat_by_frequency_cm-1": {"0 to 50": 24, "50 to 100": 34, "100 to 150": 22, "150 to 200": 6, "200 to 250": 5, "250 to 300": 2, "300 to 350": 2, "over 350": 4}, "percent_of_heat_by_branch": {"1": 36, "2": 28, "3": 16, "4": 1, "5": 2, "6": 2, "7 to 24": 15}, "modes_that_carry_the_most_heat": [{"branch": 1, "at": "q = (1/11, 0, 0)", "equivalent_wavevectors": 6, "frequency_cm-1": 24, "speed_km_per_s": 4.4, "lifetime_ps": 68, "percent_of_heat": 3.7}, {"branch": 2, "at": "q = (1/11, 0, 0)", "equivalent_wavevectors": 6, "frequency_cm-1": 24, "speed_km_per_s": 3.9, "lifetime_ps": 66, "percent_of_heat": 2.8}, {"branch": 2, "at": "q = (0, 1/11, 1/3)", "equivalent_wavevectors": 6, "frequency_cm-1": 34, "speed_km_per_s": 3.9, "lifetime_ps": 57, "percent_of_heat": 2.5}, {"branch": 3, "at": "q = (1/11, 0, 0)", "equivalent_wavevectors": 6, "frequency_cm-1": 36, "speed_km_per_s": 5.9, "lifetime_ps": 23, "percent_of_heat": 2.3}, {"branch": 2, "at": "q = (1/11, 1/11, 1/3)", "equivalent_wavevectors": 12, "frequency_cm-1": 49, "speed_km_per_s": 4.4, "lifetime_ps": 20, "percent_of_heat": 1.8}, {"branch": 1, "at": "q = (1/11, 1/11, 1/3)", "equivalent_wavevectors": 12, "frequency_cm-1": 41, "speed_km_per_s": 3.4, "lifetime_ps": 35, "percent_of_heat": 1.8}, {"branch": 1, "at": "q = (1/11, 0, 1/3)", "equivalent_wavevectors": 6, "frequency_cm-1": 28, "speed_km_per_s": 2.5, "lifetime_ps": 91, "percent_of_heat": 1.6}, {"branch": 3, "at": "q = (0, 0, 1/3)", "equivalent_wavevectors": 2, "frequency_cm-1": 47, "speed_km_per_s": 5.4, "lifetime_ps": 38, "percent_of_heat": 1.5}], "heat_capacity_weighted_anharmonic_linewidth_percent_of_frequency": 1.3, "cubic_forces_at_classical_thermal_displacements_percent_of_harmonic": 19, "four_phonon_percent_of_heat_carrying_phonons_scattering": 6, "tunnelling_percent_of_conductivity": 3}, "structure": {"cell": {"a": 4.855, "c": 13.008}, "sites": [["Cu", "6b", 0, 0, 0], ["F", "18e", 0.3713, 0, 0.25]], "relaxed_in": "r²SCAN", "starting_structure": "a calculated one, made by putting other elements into a structure from the Materials Project or the Crystallography Open Database and relaxing it with the learned potential PET-OMat"}, "ground_state": {"method": "r²SCAN", "program": "dft", "energy_above_hull_meV_per_atom": 0, "magnetic_order": "antiferromagnetic"}, "notes_on_the_results": {"notes": ["The conductivity would be 7% higher without four-phonon scattering, and 2% lower in the relaxation-time approximation.", "Our own correction for the longest sound waves, which phono3py's mesh samples poorly, gives 8% of the conductivity.", "The grains' walls are taken to scatter every phonon. The conductivity in grains includes 0.45 W/(m K) of tunnelling, which was calculated again with the walls' scattering added to the modes' widths. The values by axis within one grain include tunnelling.", "Tunnelling isn't calculated again for the mean values without four-phonon scattering and with one isotope of each element, but is held at 0.46 W/(m K).", "By the fitted force constants, the lowest optical mode at Γ is 153 cm⁻¹, with 100% of its kinetic energy on F; and the lowest mode of the waves that double the cell, at q = (0, 1/2, 1), is 96 cm⁻¹, with 59% of its kinetic energy on Cu and 41% on F. A mode can be low because its atoms are heavy, so these shares needn't show which atom is held most loosely.", "A separate calculation of its harmonic spectrum, by frozen waves, found no imaginary mode at its own wavevectors.", "The remaining notes are on the crystal's structure and ground state.", "Without a U, the gap in r²SCAN of a compound with moments on an open d shell can be several times too narrow."]}, "run_times": {"this_property": ["Drawing of randomly displaced supercells: 1 s on 4 vCPUs (Intel Xeon).", "r²SCAN single point, 112 runs (spin-polarised): from 8 s (24 atoms, 24 k-points) to 51 s (40 atoms, 50 k-points) on 16 vCPUs (AMD EPYC), summing to 28 min.", "PBEsol+U single point, 2 runs (8 atoms, spin-polarised): 6 s (100 k-points) and 12 s (432 k-points) on 4 vCPUs (AMD EPYC).", "PBEsol+U relaxation (8 atoms, 100 k-points, spin-polarised, 7 steps): 13 s on 4 vCPUs (AMD EPYC).", "PBEsol+U single point with band energies, 2 runs (8 atoms, 432 k-points, spin-polarised): 21 s (bands at 149 k-points) and 21 s (bands at 119 k-points) on 4 vCPUs (AMD EPYC).", "PBEsol+U DFPT permittivity and Born charges with their ground state (8 atoms, 196 k-points, further k-points of its own for the field's response, spin-polarised): 27 s on 16 vCPUs (AMD EPYC).", "phono3py and FourPhonon, phonon Boltzmann transport with three-phonon scattering and randomly sampled four-phonon processes, after a fit of force constants to given forces (8 atoms, 1,089 three-phonon q-points): 2.4 min on 16 vCPUs (Intel Xeon).", "Together these used 8.2 vCPU-hours."]}}